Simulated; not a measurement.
{"material": "amorphous SiO₂/largely crystalline HfO₂ with an oxide layer of 75% Ce and 25% Ac", "family": "dipole layers between amorphous silica and largely crystalline hafnia", "design": {"dopant": "Ac", "codopant": "Ce", "share": 75}, "added_cations_1e14_per_cm2": {"Ac": 1.81, "Ce": 5.44}, "method": "Learned potentials made this structure. NEP89 quenched the two films, and PET-MAD relaxed them, and then, with every mass set to 25 u, melted the middle of the stack at 5000 K, held it at 3200 K for 4.5 ps, cooled it to 1400 K in 9 ps and then to 100 K, and relaxed it. r²SCAN at 500 eV (PAW, Γ point, dipole correction) then relaxed it for up to 12 steps, towards 0.12 eV/Å. Atoms tagged 0 stayed where the potentials put them, and those tagged 2 moved as one body. The undoped stacks' and crystalline oxides' values were calculated beforehand in the DFT code, with the same PAW files. A threshold shift is the vacuum step of a blank, which is the same stack with a layer of HfO₂, less this stack's.", "check_against_measurements": "This method missed its check: for six elements, differences between mean shifts were 0.32 V off, where 0.25 was allowed and predicting no change gives 0.44. That supports a large change's direction, and not its size. The other quantities are unchecked. No measured shift was compared for Ac. No measured shift was compared for Ce.", "limits": "There is no silicon channel, gate metal or fixed charge, and the layer was put at the interface by hand. The potentials have no explicit long-range electrostatics. PET-MAD's energies favour large dipoles more than r²SCAN's do, so it probably exaggerates differences between layers. The slab's free faces can set its gap. The melt's height is fixed by an assumed volume for each oxide, which the added thickness mostly repeats.", "note": "This is one small glass. Its step scatters from glass to glass by 0.6 to 1.2 V, depending on the layer, so only the mean of many is a prediction. A state's shares are as the DFT code divides it among the atoms, and another division would give other shares.", "zero_of_the_shifts": "The blank only adds HfO₂ to HfO₂, which should shift nothing, yet its vacuum step lies 0.26 ± 0.05 V from that of the stack with no layer, for an unknown cause. So the zero of these shifts is unsure by about that much, and those from the blank were mostly more negative than the measured ones.", "threshold_shift_of_all_cells_V": {"mean": -0.595, "standard_error": 0.069, "cells": 121, "mean_from_the_stack_with_no_layer": -0.328}, "r2SCAN": {"vacuum_step_hafnia_less_silica_eV": -0.978, "slab_gap_eV": 1.376, "highest_filled_state_shares": {"O": 0.93, "Si": 0.0, "Hf": 0.05, "Ac": 0.0, "Ce": 0.01}, "lowest_empty_state_shares": {"O": 0.03, "Si": 0.0, "Hf": 0.0, "Ac": 0.0, "Ce": 0.97}, "threshold_shift_V": -0.124, "largest_force_left_eV_per_angstrom": 0.219, "dopants": {"Ac": {"effective_coordination_number": 6.64, "oxygen_bond_angstrom": 2.57, "share_of_its_oxygens_on_Si": 0.47, "share_of_its_oxygens_on_Hf": 0.47}, "Ce": {"effective_coordination_number": 5.34, "oxygen_bond_angstrom": 2.236, "share_of_its_oxygens_on_Si": 0.45, "share_of_its_oxygens_on_Hf": 0.55}}, "Si_O_Si_bridges": 40, "oxygens_on_one_Si": 16, "O_O_bonds": 0}, "structure_from_the_learned_potentials": {"cell_angstrom": [10.5, 10.5, 29.0], "elements": "O Si O Si O O Si Si O Si O Si O O O O Si O O O O Si Si O O O Si O O O O O Si O O O O Si O O O O Si O O Si Si Si O O O Si O O Si O O O O O O Si Si O O O O O Si Si Si Si O O O O O Hf O Hf O Hf O O O O Hf O O O Hf O O O Hf Hf O O O O O Hf O O O Hf O O O O O Hf Hf Hf Hf Hf Hf O O Hf O O O O Hf Hf O Hf O O Hf O Hf O O O O Hf Hf Hf O O O O O Ac Ce O O Ac O O O Ce O O O Ce O O Ce O O Ce O Ce O", "tags": "11000111100000111010100001100110101010001001010000001100100111111111110012121112111122121221121111122122122212211212212221221212222211112212121111111111111111111111111", "positions_angstrom": [[2.638, 0.535, 13.312], [6.708, 3.052, 11.08], [5.775, 4.204, 5.347], [0.482, 7.724, 5.99], [7.397, 4.171, 7.357], [2.936, 3.613, 9.707], [5.412, 0.117, 10.377], [2.535, 9.764, 14.306], [7.296, 7.926, 17.751], [7.151, 4.893, 5.91], [1.87, 5.605, 8.225], [2.647, 4.184, 8.236], [4.549, 8.046, 6.248], [10.038, 4.964, 7.221], [6.956, 2.836, 9.441], [4.007, 9.096, 14.395], [8.578, 8.38, 11.425], [0.224, 9.252, 5.446], [9.0, 6.842, 11.794], [6.677, 8.81, 7.361], [7.008, 1.776, 11.978], [1.114, 0.074, 5.898], [10.056, 5.0, 5.59], [2.691, 8.866, 8.151], [0.391, 0.531, 7.266], [3.134, 6.603, 13.448], [3.858, 2.896, 10.83], [0.072, 7.45, 7.566], [1.223, 1.496, 5.117], [10.11, 5.877, 9.687], [9.953, 1.031, 9.571], [8.544, 4.627, 5.086], [2.978, 9.169, 9.718], [0.797, 4.043, 5.11], [2.825, 2.705, 12.052], [3.434, 2.932, 5.401], [6.837, 10.321, 9.582], [5.918, 7.465, 6.879], [4.088, 4.281, 7.5], [10.306, 6.548, 5.108], [5.372, 10.076, 11.907], [8.363, 1.619, 7.451], [0.286, 5.98, 8.246], [1.09, 6.836, 11.722], [2.669, 10.062, 5.952], [6.157, 2.707, 16.03], [9.507, 0.617, 8.074], [7.537, 9.067, 8.706], [5.611, 6.534, 8.171], [2.092, 7.518, 5.938], [8.942, 9.605, 8.179], [4.738, 3.371, 6.304], [0.548, 1.175, 11.863], [1.896, 10.378, 15.692], [7.131, 2.637, 7.841], [1.788, 3.089, 7.363], [10.337, 4.522, 12.001], [5.706, 2.26, 7.074], [6.842, 6.506, 5.942], [6.94, 2.777, 17.522], [4.409, 9.843, 9.411], [0.27, 0.135, 10.667], [1.593, 7.086, 13.247], [0.56, 6.317, 14.259], [7.837, 7.971, 9.885], [3.32, 8.176, 10.95], [4.669, 1.577, 10.35], [1.699, 10.1, 10.132], [1.721, 1.777, 12.818], [10.312, 5.934, 11.323], [1.808, 2.898, 5.726], [3.081, 8.616, 6.586], [5.668, 1.14, 15.813], [2.031, 8.992, 23.91], [5.709, 2.622, 19.82], [5.532, 8.99, 23.906], [6.892, 9.342, 15.436], [0.098, 6.815, 19.856], [0.114, 5.718, 18.145], [3.782, 2.593, 23.472], [9.626, 3.024, 16.213], [3.96, 1.385, 19.75], [7.627, 4.333, 11.418], [6.143, 6.754, 14.756], [3.785, 4.062, 22.081], [7.284, 4.061, 22.09], [5.397, 4.101, 18.493], [2.041, 6.549, 23.855], [5.631, 7.919, 19.898], [0.281, 4.065, 22.094], [7.281, 2.588, 23.477], [2.015, 0.599, 20.044], [3.462, 3.146, 18.828], [9.031, 6.548, 23.862], [3.996, 6.9, 19.855], [7.641, 7.432, 15.851], [8.822, 2.577, 19.6], [8.924, 0.773, 14.366], [3.919, 5.647, 18.243], [2.035, 3.741, 23.902], [7.286, 1.336, 21.891], [5.739, 9.935, 17.037], [3.79, 6.59, 21.896], [0.274, 1.339, 21.896], [5.031, 3.85, 16.405], [5.534, 5.179, 22.378], [0.279, 9.311, 22.096], [7.285, 6.589, 21.9], [8.826, 7.945, 19.862], [3.78, 9.31, 22.09], [9.03, 3.74, 23.91], [0.368, 6.649, 16.243], [2.025, 4.505, 18.345], [3.783, 7.841, 23.483], [0.12, 1.405, 19.679], [0.282, 7.844, 23.49], [9.032, 5.18, 22.386], [0.677, 3.046, 18.654], [5.533, 1.296, 23.842], [7.282, 7.841, 23.486], [3.781, 1.335, 21.89], [9.048, 0.094, 20.208], [7.284, 9.308, 22.092], [5.533, 6.546, 23.856], [9.032, 9.197, 18.263], [0.28, 2.592, 23.48], [5.536, 5.334, 20.272], [5.533, 10.424, 22.373], [0.284, 6.591, 21.904], [9.03, 8.992, 23.914], [2.03, 10.428, 22.379], [5.529, 3.738, 23.903], [7.186, 6.74, 19.704], [5.545, 0.181, 20.32], [2.663, 8.297, 19.655], [9.035, 5.445, 20.218], [2.03, 1.3, 23.847], [9.03, 10.428, 22.38], [7.239, 1.28, 19.75], [2.035, 5.181, 22.38], [4.123, 0.408, 18.021], [9.028, 1.297, 23.853], [0.911, 2.449, 14.053], [1.931, 5.586, 20.146], [1.847, 5.079, 16.463], [4.015, 6.357, 15.811], [8.945, 4.073, 18.009], [0.388, 8.369, 18.606], [4.444, 8.435, 17.222], [9.086, 4.091, 13.897], [10.372, 0.379, 17.907], [7.353, 0.03, 18.152], [1.996, 7.76, 16.435], [2.374, 9.34, 17.855], [7.633, 8.958, 12.563], [9.813, 9.372, 11.079], [1.512, 8.682, 13.623], [0.003, 1.174, 15.706], [9.512, 8.365, 16.364], [8.908, 5.784, 15.866], [6.987, 0.405, 13.745], [5.196, 3.802, 11.144], [7.061, 5.326, 18.21], [6.763, 5.734, 9.856], [5.804, 6.638, 11.3], [4.782, 7.98, 12.572], [7.027, 2.976, 14.706]]}, "structure_after_r2SCAN": {"cell_angstrom": [10.5, 10.5, 29.0], "elements": "O Si O Si O O Si Si O Si O Si O O O O Si O O O O Si Si O O O Si O O O O O Si O O O O Si O O O O Si O O Si Si Si O O O Si O O Si O O O O O O Si Si O O O O O Si Si Si Si O O O O O Hf O Hf O Hf O O O O Hf O O O Hf O O O Hf Hf O O O O O Hf O O O Hf O O O O O Hf Hf Hf Hf Hf Hf O O Hf O O O O Hf Hf O Hf O O Hf O Hf O O O O Hf Hf Hf O O O O O Ac Ce O O Ac O O O Ce O O O Ce O O Ce O O Ce O Ce O", "tags": "11000111100000111010100001100110101010001001010000001100100111111111110012121112111122121221121111122122122212211212212221221212222211112212121111111111111111111111111", "positions_angstrom": [[2.772, 0.533, 13.367], [6.663, 3.05, 11.043], [5.775, 4.204, 5.347], [0.482, 7.724, 5.99], [7.397, 4.171, 7.357], [2.952, 3.606, 9.704], [5.397, 0.116, 10.382], [2.512, 9.683, 14.23], [6.98, 7.475, 17.175], [7.151, 4.893, 5.91], [1.87, 5.605, 8.225], [2.647, 4.184, 8.236], [4.549, 8.046, 6.248], [10.038, 4.964, 7.221], [6.935, 2.877, 9.417], [3.916, 9.009, 14.695], [8.572, 8.284, 11.39], [0.224, 9.252, 5.446], [9.017, 6.76, 11.744], [6.677, 8.81, 7.361], [7.125, 1.812, 11.912], [1.114, 0.074, 5.898], [10.056, 5.0, 5.59], [2.691, 8.866, 8.151], [0.391, 0.531, 7.266], [3.106, 6.54, 13.192], [3.869, 2.909, 10.836], [0.072, 7.45, 7.566], [1.223, 1.496, 5.117], [9.985, 5.826, 9.611], [9.96, 0.99, 9.588], [8.544, 4.627, 5.086], [2.981, 9.129, 9.716], [0.797, 4.043, 5.11], [2.859, 2.68, 12.062], [3.434, 2.932, 5.401], [6.816, 10.286, 9.594], [5.918, 7.465, 6.879], [4.088, 4.281, 7.5], [10.306, 6.548, 5.108], [5.367, 10.082, 11.91], [8.363, 1.619, 7.451], [0.286, 5.98, 8.246], [1.11, 6.8, 11.424], [2.669, 10.062, 5.952], [5.847, 2.295, 15.788], [9.507, 0.617, 8.074], [7.537, 9.067, 8.706], [5.611, 6.534, 8.171], [2.092, 7.518, 5.938], [8.942, 9.605, 8.179], [4.738, 3.371, 6.304], [0.631, 1.099, 11.862], [1.599, 10.153, 15.511], [7.131, 2.637, 7.841], [1.788, 3.089, 7.363], [10.398, 4.415, 11.825], [5.706, 2.26, 7.074], [6.842, 6.506, 5.942], [6.58, 2.296, 17.304], [4.34, 9.94, 9.413], [0.26, 0.068, 10.681], [1.596, 7.097, 12.951], [0.49, 6.394, 13.9], [7.878, 7.939, 9.833], [3.432, 8.096, 10.869], [4.758, 1.625, 10.372], [1.653, 9.96, 10.16], [1.794, 1.71, 12.824], [10.311, 5.857, 11.231], [1.808, 2.898, 5.726], [3.081, 8.616, 6.586], [5.356, 0.765, 15.516], [1.67, 8.54, 23.4], [5.299, 2.212, 19.5], [5.17, 8.538, 23.396], [6.564, 9.056, 14.99], [-0.061, 6.424, 19.339], [-0.198, 5.227, 17.69], [3.421, 2.141, 22.962], [9.237, 2.838, 15.915], [3.597, 0.934, 19.274], [7.599, 4.337, 11.373], [5.791, 6.606, 14.204], [3.423, 3.61, 21.571], [6.923, 3.609, 21.58], [5.014, 3.687, 18.176], [1.679, 6.098, 23.344], [5.388, 7.545, 19.559], [-0.08, 3.613, 21.583], [6.92, 2.136, 22.966], [1.664, 0.062, 19.565], [3.114, 2.655, 18.316], [8.67, 6.096, 23.351], [3.717, 6.613, 19.308], [7.444, 7.17, 15.259], [8.527, 2.133, 19.222], [8.904, 0.756, 14.162], [3.509, 5.171, 17.867], [1.674, 3.289, 23.392], [6.925, 0.884, 21.38], [5.23, 9.399, 16.55], [3.429, 6.139, 21.385], [-0.087, 0.887, 21.385], [4.75, 3.47, 16.069], [5.173, 4.728, 21.868], [-0.082, 8.859, 21.586], [6.924, 6.137, 21.389], [8.583, 7.52, 19.327], [3.419, 8.859, 21.579], [8.669, 3.288, 23.4], [0.074, 6.417, 15.873], [1.669, 4.029, 17.867], [3.422, 7.39, 22.972], [-0.254, 0.949, 19.242], [-0.08, 7.392, 22.979], [8.671, 4.729, 21.875], [0.372, 2.437, 18.01], [5.172, 0.845, 23.332], [6.921, 7.389, 22.976], [3.42, 0.884, 21.38], [8.652, -0.358, 19.673], [6.923, 8.856, 21.581], [5.172, 6.095, 23.345], [8.62, 8.801, 17.752], [-0.081, 2.141, 22.97], [5.152, 4.992, 19.787], [5.172, 9.972, 21.862], [-0.077, 6.14, 21.394], [8.669, 8.54, 23.404], [1.669, 9.976, 21.868], [5.168, 3.287, 23.392], [6.908, 6.356, 19.26], [5.194, -0.249, 19.79], [1.883, 7.505, 19.318], [8.694, 5.012, 19.728], [1.669, 0.849, 23.336], [8.669, 9.976, 21.869], [6.847, 0.882, 19.204], [1.674, 4.729, 21.87], [3.702, -0.08, 17.546], [8.667, 0.846, 23.343], [0.938, 2.367, 14.03], [1.469, 4.91, 19.698], [1.528, 4.764, 16.019], [3.708, 5.873, 15.481], [8.587, 3.738, 17.733], [-0.044, 7.739, 17.756], [4.013, 7.836, 17.328], [8.942, 3.637, 13.503], [10.073, -0.138, 17.517], [6.909, -0.44, 17.636], [1.793, 7.476, 15.944], [1.932, 8.888, 17.502], [7.529, 8.74, 12.492], [9.752, 9.358, 11.133], [1.672, 8.707, 13.231], [-0.085, 1.127, 15.614], [9.136, 8.168, 15.758], [8.694, 5.551, 15.264], [6.91, 0.3, 13.621], [5.184, 3.825, 11.188], [6.704, 4.91, 17.792], [6.886, 5.718, 9.757], [5.863, 6.614, 11.124], [4.858, 7.86, 12.551], [6.772, 2.582, 14.509]]}, "run_times": ["melt and quench of 2 cells with the learned potential PET-MAD, 64 runs (167 atoms): 2,176 to 5,663 s each on 4 vCPUs (AMD EPYC, Intel Xeon).", "r²SCAN relaxation, 126 runs (167 atoms): 623 to 8,731 s each on 16 vCPUs (AMD EPYC, Intel Xeon).", "HSE06 single point, 4 runs (167 atoms): 1,169 to 1,828 s each on 16 vCPUs (AMD EPYC, Intel Xeon).", "r²SCAN relaxation, with no result as it passed its time limit: 21,604 s on 16 vCPUs (Intel Xeon)."]}